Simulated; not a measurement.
{"formula": "Nb2Sn", "space_group": "I4/mmm", "property": "electron–phonon coupling and superconductivity", "method": {"name": "Harmonic phonons and their coupling to the electrons by linear response in PBEsol, with spin–orbit coupling, and then the isotropic Eliashberg equations, with an assumed μ* of 0.13, the conventional value (arXiv:cond-mat/9604124), which we take at the phonons' root mean square energy", "program": "dft", "known_error": "In our tests on 11 heavy superconductors it gave 0.4 to 3.4 times the measured transition temperatures, and typically 0.8 times."}, "notes": ["The mesh of phonons stands for a supercell 13 Å wide. The electrons' smearing of 0.4 eV, with which the phonons were calculated, can hide a weak charge-density wave. For the sums over the Fermi surface, the phonons and their coupling were interpolated onto a much denser mesh.", "A transition temperature of zero means that none was found down to 0.1 K.", "It's in PBEsol since we don't run r²SCAN's linear response with spin–orbit coupling."], "caution": "Some of these results are doubtful; see the notes after them.", "structure": {"cell": {"a": 3.551, "c": 9.108}, "sites": [["Nb", "4e", 0, 0, 0.3263], ["Sn", "2a", 0, 0, 0]], "relaxed_in": "r²SCAN", "starting_structure": "a calculated one from the Alexandria database"}, "values": {"electron_phonon_coupling_lambda": 0.3, "lambda_by_the_element_that_moves": {"Nb": 0.21, "Sn": 0.09}, "three_lowest_branches_share_of_lambda_percent": 34, "most_strongly_coupled_share_of_the_zone_that_gives_half_of_lambda_percent": 39, "superconducting_temperature_K": 0.0, "superconducting_temperature_at_other_mu_star_K": {"0.10": 0.11, "0.16": 0}, "superconducting_temperature_anisotropic_K": 0.0, "sommerfeld_coefficient_with_phonon_enhancement_mJ_per_K2_per_mol_of_formula_units": 4.4, "states_of_both_spins_at_fermi_level_per_eV_per_atom": 0.48, "plasma_energy_eV": 4.0, "root_mean_square_fermi_speed_1e6_m_per_s": 0.49, "coupling_weighted_logarithmic_mean_phonon_energy_meV": 19, "coupling_weighted_root_mean_square_phonon_energy_meV": 21, "lambda_times_mean_square_phonon_energy_meV2": 130, "phonon_energy_below_which_half_of_lambda_lies_meV": 21, "highest_phonon_energy_meV": 30}, "ground_state": {"method": "r²SCAN", "program": "dft", "energy_above_hull_meV_per_atom": 16, "magnetic_order": "none"}, "notes_on_the_results": {"notes": ["The values aren't for the structure given, but for the one to which it relaxes again in PBEsol without spin–orbit coupling, where its volume is 2.4% smaller.", "With an eighth of the points on the mesh for the Fermi surface, λ comes out 1% higher. The full mesh's density of states is within 3% of the converged one. The phonons' own mesh wasn't refined. At q = (0.5, 0, 0.5) in the reciprocal axes of the cell that is given, where a distortion would double the primitive cell, the phonons are merely interpolated, so an instability there could be missed."]}, "run_times": {"this_property": ["PBEsol single point (3 atoms, 147 k-points): 5 s on 4 vCPUs (Intel Xeon Platinum 8259CL).", "PBEsol relaxation, 2 runs (3 atoms): 9 s (800 k-points, 6 steps) and 29 s (4,000 k-points, 5 steps) on 4 vCPUs (Intel Xeon).", "PBEsol+SOC DFPT electron–phonon coupling with its ground state, Boltzmann resistivity and Eliashberg equations (3 atoms, 864 k-points, 32-point q-mesh, 16,384-point fine k- and q-mesh): 52 min on 60 vCPUs (Intel Xeon).", "Together these used 52 vCPU-hours."]}}